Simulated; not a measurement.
{"formula": "Zn2VO4", "space_group": "C2/m", "property": "band gap and magnetic moments under pressure", "method": {"name": "r²SCAN+U (U = 1 eV on V), from cells of slightly less and more volume with the shape and atoms relaxed, at 0 K", "program": "dft", "known_error": "In our tests of r²SCAN on nine mostly stiff crystals without moments, the gap's dE/d ln V was on average 1.0 eV from the measured one and its dE/dP 7 meV per GPa, though a soft crystal's error per GPa can be many times that, and those tests say nothing of a magnet's slopes."}, "notes": ["The remaining notes are on the crystal's structure and ground state.", "r²SCAN+U can choose the wrong magnetic order, or give one to a crystal that really has none.", "A U can give moments to a compound with one d electron that really has none, as it does the metal SrVO₃, and VO₂, whose ions really pair."], "caution": "The crystal's structure or ground state is in some doubt; see the notes after the results.", "values": {"gap_slope_with_pressure_meV_per_GPa": null, "gap_slope_with_log_volume_eV": null, "least_direct_gap_slope_with_log_volume_eV": null, "log_moment_slope_with_log_volume": null, "hydrostatic_bulk_modulus_GPa": null}, "structure": {"cell": {"a": 10.351, "b": 3.064, "c": 5.082, "beta": 114.78}, "sites": [["Zn", "4i", 0.3168, 0, 0.3391], ["V", "2a", 0, 0, 0], ["O", "4i", 0.1265, 0, 0.3917], ["O", "4i", 0.3902, 0, 0.0557]], "relaxed_in": "r²SCAN+U (U = 1 eV on V)", "starting_structure": "a calculated one from the Alexandria database"}, "ground_state": {"method": "r²SCAN+U", "program": "dft", "energy_above_hull_meV_per_atom": 73, "band_gap_eV": 1.25, "magnetic_order": "ferromagnetic"}, "notes_on_the_results": {"notes": ["Under pressure the stress doesn't follow the strain smoothly, as happens near a transition, so the numbers that follow may be far off, and don't count as results. With 2% less and more volume (steps of 0.02 in ln V), and the shape and atoms relaxed, in the same magnetic order, the pressure changes by +1.14 and −0.43 GPa, which is a bulk modulus of 39.3 GPa. Each 1% of volume changes a by 0.24%, b by 0.23% and c by 0.04%, and the angles too. The r²SCAN+U gap changes by −32 meV when squeezed and by +52 meV when stretched. Those make no single slope. The squeezed side alone gives a dE/d ln V of 1.60 eV and the stretched side 2.58, and neither counts as a result. The least direct gap changes by −6 meV when squeezed and by +23 meV when stretched. Those make no single slope. The squeezed side alone gives a dE/d ln V of 0.30 eV and the stretched side 1.13, and neither counts as a result. The integral of the spin density's size, which is 0.18 μB per atom, changes by +0.17% when squeezed and by +0.01% when stretched, so d ln m/d ln V is −0.04. The net moment doesn't change.", "The remaining notes are on the crystal's structure and ground state.", "The crystal's relaxation moved far from the starting structure.", "Another structure of this formula, one from the Materials Project in space group Imma, lies 52 meV per atom below the crystal."]}, "run_times": {"this_property": ["r²SCAN+U relaxation in a fixed cell, 9 runs (7 atoms, 512 k-points, spin-polarised): from 13 s (1 step) to 27 s (4 steps) on 16 vCPUs (AMD EPYC), summing to 3.0 min.", "r²SCAN+U single point with band energies, 3 runs (7 atoms, 512 k-points, bands at 116 k-points, spin-polarised): 8 to 12 s each on 16 vCPUs (AMD EPYC), summing to 30 s.", "Together these used 55 vCPU-minutes."]}}